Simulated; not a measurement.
{"formula": "Au3Zn2Ga2", "space_group": "C2/m", "property": "orbital make-up of the electronic states", "method": {"name": "r²SCAN, with Löwdin's projections of the states", "program": "our DFT code", "known_error": "In our tests on 61 crystals, our DFT code and VASP agreed within 0.05 eV on a centre and 1 point on a share nine times in ten, but another choice of orbitals often changes a share by 10 to 60% of itself, and typically moves a centre by 0.1 eV, or by 0.3 for an early metal's d and 0.7 for a metal's p."}, "notes": ["Our DFT code projects the states on free atoms' orbitals, made orthogonal by Löwdin's method, and our own script averages over energy, so counts and shares are approximate.", "A shell's centre is the mean energy of the middle 80% of its filled states, over all its element's atoms, and its marks are the means around their 10% and 90% points. Its count includes its share of the bonds, so a formally empty shell has one too.", "In our tests against measurement (in arXiv:1505.05245 and arXiv:2007.11150), r²SCAN put the d states of Zn and Cd 1.6 to 3.2 eV too high.", "Energies are from the Fermi level, and states are counted down to −12 eV, or −17 for Zn 3d, Ga 4s and Ga 4p. A shell may have gaps between its marks, so its centre is a mean and needn't be a level. Weight in a distant band can pull a mark far out, and the centre too.", "Densities of states are of both spins, and are converged to about 5%, except beside narrow peaks and in dips. Those at the Fermi level are averaged over about 0.1 eV, so beside a steep edge they take in its tail.", "These states are calculated without spin–orbit coupling, which would split Au 5d."], "caution": "Some of these results are doubtful; see the notes after them.", "structure": {"cell": {"a": 8.089, "b": 4.119, "c": 8.081, "beta": 116.28}, "sites": [["Au", "2a", 0, 0, 0], ["Au", "4i", 0.2685, 0, 0.729], ["Zn", "4i", 0.3622, 0, 0.1289], ["Ga", "4i", 0.091, 0, 0.3759]], "relaxed_in": "r²SCAN", "starting_structure": "a calculated one from the Alexandria database"}, "values": {"filled_shells": {"Au 5d": {"electrons_per_atom": 9.7, "centre_eV": -5.42, "lower_mark_eV": -7.2, "upper_mark_eV": -3.9}, "Zn 3d": {"electrons_per_atom": 10.0, "centre_eV": -7.91, "lower_mark_eV": -8.3, "upper_mark_eV": -6.9}, "Ga 4s": {"electrons_per_atom": 1.4, "centre_eV": -6.66, "lower_mark_eV": -9.8, "upper_mark_eV": -1.3}, "Ga 4p": {"electrons_per_atom": 2.4, "centre_eV": -4.09, "lower_mark_eV": -8.3, "upper_mark_eV": -0.7}}, "states_at_the_fermi_level_per_eV_per_atom": 0.3, "mean_states_per_eV_per_atom_in_ranges_from_the_fermi_level": {"−1.5 to 0 eV": 0.28, "−0.3 to 0 eV": 0.3, "0 to 0.3 eV": 0.29, "0 to 1.5 eV": 0.29}, "shares_at_the_fermi_level_percent": {"Ga 4p": 34, "Ga 4s": 13, "Au 5d": 12, "Zn 3d": 1, "the rest": 41}, "states_at_the_fermi_level_per_eV_per_atom_of_its_element": {"Au 5d": 0.085, "Zn 3d": 0.006, "Ga 4s": 0.13, "Ga 4p": 0.35}}, "ground_state": {"method": "r²SCAN", "program": "our DFT code", "energy_above_hull_meV_per_atom": 59, "magnetic_order": "none"}, "notes_on_the_results": {"notes": ["Within 1.5 eV of the Fermi level the density of states, per eV and atom and averaged over about 0.1 eV, is highest (0.31) at +1.30 eV. Within 1.5 eV of the Fermi level it is lowest (0.26) at −0.50 eV.", "The rest of the states lies in shells that aren't named, such as most elements' outer s, or in no orbital, as between the atoms. At the Fermi level it is so large that the named shells are a poor description. Most metals' empty p shells aren't projected on, so their neighbours' counts and shares take in part of that weight."]}, "run_times": {"this_property": ["Our DFT code, r²SCAN single point with density of states (7 atoms, 10×10×10 k-mesh, 19×19×19 k-mesh for the density of states): 62 s on 16 vCPUs (AMD EPYC)."]}}